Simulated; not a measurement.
{"formula": "Ti5VC6", "space_group": "C2/m", "property": "relaxed structure and formation energy", "method": {"name": "r²SCAN", "program": "dft", "known_error": "On alloys and other crystals with few anions or none in our tests, it missed measured formation enthalpies by 0.05 eV per atom and volumes by 1.5% on average. Its competing phases and elements may have used any of our builds. Put on one zero, their energies agreed within 0.13 meV per atom in nine of ten, but about one magnetic run in fifty ended in another state."}, "notes": ["A learned potential took the relaxation's first steps, and DFT finished it. No distortion of lower symmetry was looked for, except any that an order of spins or orbitals brings, so the crystal may be unstable against one.", "The hull is built from a list of measured and predicted phases of these elements, in the same method. Most of those were relaxed by a learned potential and then loosely by DFT, which in a few left the potential's cell as it was.", "In our tests the cohesive energies of 22 transition metals missed by 0.4 eV per atom on average, and a compound carries its elements' errors in proportion.", "The states at the Fermi level are averaged over about 0.1 eV.", "A label such as Ti1 counts that element's sites, in the structure's order.", "The formation energy is relative to ω-Ti (lower in r²SCAN than its usual form), bcc V and graphite.", "Our list of phases has no other structure of this formula, so none was compared."], "values": {"formation_energy_eV_per_atom": -0.911, "energy_above_hull_meV_per_atom": 6, "cohesive_energy_eV_per_atom": 7.06, "band_gap_eV": 0.0, "states_at_fermi_level_per_eV_per_atom": 0.22, "unenhanced_sommerfeld_coefficient_mJ_per_K2_per_mol_of_atoms": 0.53, "density_g_per_cm3": 5.07, "volume_Å3_per_atom": 9.9, "magnetic_order": "none", "dimensions_of_bonding": 3, "is_polar": false, "nearest_neighbours_Å": {"V–C": 2.12, "Ti–C": 2.15}, "neighbours": {"Ti1": "6 C (4 at 2.15 and 2 at 2.17 Å), 10 Ti (2 at 3.03 and 8 at 3.04 Å) and 2 V at 3.04 Å [TiC₆ octahedron]", "Ti2": "6 C (4 at 2.15 and 2 at 2.17 Å), 10 Ti (3 at 3.03 and 7 at 3.04 Å) and 2 V at 3.04 Å [TiC₆ octahedron]", "Ti3": "6 C at 2.15 Å, 9 Ti (1 at 3.03 and 8 at 3.04 Å) and 3 V at 3.04 Å [TiC₆ octahedron]", "V": "6 C at 2.12 Å and 12 Ti at 3.04 Å [VC₆ octahedron]", "C1": "1 V at 2.12 Å and 5 Ti (4 at 2.15 and 1 at 2.17 Å)", "C2": "1 V at 2.12 Å and 5 Ti (4 at 2.15 and 1 at 2.17 Å)"}, "lowest_mixture_of_other_formulas": [{"formula": "TiC", "space_group": "Fm-3m", "share_of_atoms": 0.833, "formation_energy_eV_per_atom": -0.98, "structure_is_from": "the Materials Project"}, {"formula": "V6C5", "space_group": "P3_112", "share_of_atoms": 0.153, "formation_energy_eV_per_atom": -0.662, "structure_is_from": "the Materials Project"}, {"formula": "C", "share_of_atoms": 0.014}], "energy_above_that_mixture_meV_per_atom": 6}, "structure": {"cell": {"a": 5.259, "b": 9.108, "c": 5.26, "beta": 109.47}, "sites": [["Ti", "2a", 0, 0, 0], ["Ti", "4g", 0, 0.333, 0], ["Ti", "4h", 0, 0.1665, 0.5], ["V", "2d", 0, 0.5, 0.5], ["C", "4i", 0.2537, 0, 0.7474], ["C", "8j", 0.2466, 0.3356, 0.7465]], "relaxed_in": "r²SCAN", "before_relaxation": {"source": "a calculated one from the Alexandria database", "space_group": "C2/m", "cell": {"a": 5.273, "b": 9.134, "c": 5.272, "beta": 109.49}, "sites": [["Ti", "2a", 0, 0, 0], ["Ti", "4g", 0, 0.3328, 0], ["Ti", "4h", 0, 0.1665, 0.5], ["V", "2d", 0, 0.5, 0.5], ["C", "4i", 0.2534, 0, 0.7473], ["C", "8j", 0.2467, 0.3354, 0.7466]]}}, "notes_on_the_results": {"notes": ["Through their 6 C, Ti1 and Ti2 each share edges with 10 Ti and 2 V, and corners with 4 Ti (Ti–C–Ti 178 to 179°) and 2 V. Through its 6 C, Ti3 shares edges with 9 Ti and 3 V, and corners with 6 Ti (Ti–C–Ti 178 to 179°). Through its 6 C, V shares edges with 12 Ti, and corners with 6 Ti.", "The relaxed crystal is itself among the listed phases, one from Alexandria.", "No lower state came from starting with parallel or opposed spins."]}, "run_times": {"relaxation_and_ground_state": ["The learned potential PET-OMat, first guess at the structure, which DFT may not use (12 atoms): 8 s on 4 vCPUs (Intel Xeon).", "r²SCAN single point, 4 runs (12 atoms): from 11 s (288 k-points, light settings) to 19 s (100 k-points, spin-polarised) on 4 vCPUs, summing to 63 s.", "r²SCAN single point, 8 runs: from 6 s (12 atoms, 256 k-points, spin-polarised, light settings) to 18 s (24 atoms, 144 k-points, spin-polarised, light settings) on 16 vCPUs (AMD EPYC), summing to 88 s.", "r²SCAN relaxation (12 atoms, 288 k-points, 5 steps): 7 s on 16 vCPUs (AMD EPYC).", "r²SCAN single point with band energies (12 atoms, 448 k-points, bands at 583 k-points): 14 s on 16 vCPUs (AMD EPYC).", "Together these used 34 vCPU-minutes."]}}